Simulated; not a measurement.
{"formula": "GeSi", "space_group": "P6_3mc", "property": "effective masses", "method": {"name": "r²SCAN without spin–orbit coupling or phonons, as the bare bands' conductivity masses, averaged over each edge's carriers at 300 K", "program": "The DFT code and BoltzTraP2 26.3.1", "known_error": "In our tests against HSE06 with spin–orbit coupling, r²SCAN's mean masses were 8% off for the electrons of 12 semiconductors and 13% off for the holes of nine, which were mostly too light."}, "notes": ["A carrier's mass is the harmonic mean over directions.", "The distance to the next band is the least at one k-point, among the states within 0.1 eV of the edge.", "Spin–orbit coupling splits a degenerate valence top, and can make the holes' density-of-states mass lighter."], "caution": "The crystal's structure or ground state is in some doubt; see the notes after the results.", "values": {"electron_mass_mₑ": 0.27, "electron_masses_by_direction_mₑ": {"in the ab plane": 0.23, "along c": 0.44}, "electron_density_of_states_mass_mₑ": 1.8, "effective_density_of_conduction_states_at_300_K_per_cm3": 5.9e+19, "conduction_bottom_at": "M", "distance_to_the_next_conduction_band_eV": 0.23, "hole_mass_mₑ": 0.36, "hole_masses_by_direction_mₑ": {"in the ab plane": 0.31, "along c": 0.53}, "hole_density_of_states_mass_mₑ": 0.57, "effective_density_of_valence_states_at_300_K_per_cm3": 1.1e+19, "valence_top_at": "Γ", "distance_to_the_next_valence_band_eV": 0.0}, "structure": {"cell": {"a": 3.905, "c": 6.454}, "sites": [["Ge", "2b", "1/3", "2/3", 0], ["Si", "2b", "1/3", "2/3", 0.374]], "relaxed_in": "r²SCAN", "starting_structure": "a calculated one from the Materials Project"}, "ground_state": {"method": "r²SCAN", "program": "dft", "energy_above_hull_meV_per_atom": 28, "magnetic_order": "none"}, "notes_on_the_results": {"notes": ["Two bands meet at the valence top.", "The remaining notes are on the crystal's structure and ground state.", "Another structure of this formula, one from the Materials Project in space group P2_1, lies 19 meV per atom below the crystal.", "At its size, the gap in r²SCAN is typically 20 to 40% too narrow, by our tests, and can be under half the real one."]}, "run_times": {"this_property": ["r²SCAN single point with band energies, 6 runs (4 atoms, 320 k-points): from 6 s (bands at 64 k-points) to 12 s (bands at 320 k-points) on 4 vCPUs (AMD EPYC), summing to 56 s.", "BoltzTraP2, band interpolation and Boltzmann transport (4 atoms, 5 bands, 622 irreducible k-points): 91 s on 4 vCPUs (AMD EPYC).", "Together these used 9.8 vCPU-minutes."]}}